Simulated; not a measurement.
{"formula": "Ba8AuZn2", "space_group": "C2/m", "property": "electric field gradients and quadrupole couplings", "method": {"name": "r²SCAN", "program": "dft", "known_error": "These runs use the DFT code's usual PAW data, as the ground state did."}, "notes": ["The gradients are for atoms at rest. Vzz is the tensor's principal value of largest size. A coupling is the size of eQVzz/h, for the isotope's tabulated quadrupole moment Q (Stone, IAEA, INDC(NDS)-0833, 2021). A site's number counts its element's sites in the structure's order.", "Spin–orbit coupling is left out, which can move the gradients at and beside Au. In our tests it moved some heavy elements' by next to nothing, and Bi's in Bi₂Se₃ by over half.", "The gradients are those of the magnetic state, whose order, uneven filling of the orbitals or slight distortion can give a site a gradient or an asymmetry that the structure's symmetry forbids. Where it makes a site's atoms differ, the largest is given. An NQR line leaves out the hyperfine field of that order, which would split it.", "The remaining notes are on the crystal's structure and ground state.", "r²SCAN can give a metal moments that are too large, or that the real one lacks, and can choose the wrong order."], "caution": "Some of these results are doubtful; see the notes after them.", "values": {"sites": {"Ba1": {"Vzz_1e21_V_per_m2": 6.68, "asymmetry": 0.55, "isotope": "137Ba", "quadrupole_coupling_size_MHz": 38.1, "highest_NQR_line_MHz": 20.0}, "Ba2": {"Vzz_1e21_V_per_m2": 2.3, "asymmetry": 0.98, "isotope": "137Ba", "quadrupole_coupling_size_MHz": 13.1, "highest_NQR_line_MHz": 7.55}, "Ba3": {"Vzz_1e21_V_per_m2": -2.86, "asymmetry": 0.75, "isotope": "137Ba", "quadrupole_coupling_size_MHz": 16.3, "highest_NQR_line_MHz": 8.88}, "Ba4": {"Vzz_1e21_V_per_m2": -1.11, "asymmetry": 0.44, "isotope": "137Ba", "quadrupole_coupling_size_MHz": 6.36, "highest_NQR_line_MHz": 3.28}, "Au": {"Vzz_1e21_V_per_m2": -9.59, "asymmetry": 0.24, "Vzz_axis": "towards a neighbouring Ba", "isotope": "197Au", "quadrupole_coupling_size_MHz": 127, "highest_NQR_line_MHz": 64.1}, "Zn": {"Vzz_1e21_V_per_m2": -1.41, "asymmetry": 0.4, "isotope": "67Zn", "quadrupole_coupling_size_MHz": 4.16, "highest_NQR_line_MHz": 1.21}}}, "structure": {"cell": {"a": 21.966, "b": 4.57, "c": 11.258, "beta": 93.25}, "sites": [["Ba", "4i", 0.0969, 0, 0.5434], ["Ba", "4i", 0.1511, 0, 0.9719], ["Ba", "4i", 0.2734, 0, 0.6849], ["Ba", "4i", 0.4908, 0, 0.7976], ["Au", "2a", 0, 0, 0], ["Zn", "4i", 0.3392, 0, 0.2592]], "relaxed_in": "r²SCAN", "starting_structure": "a calculated one from the Alexandria database"}, "ground_state": {"method": "r²SCAN", "program": "dft", "energy_above_hull_meV_per_atom": null, "magnetic_order": "ferromagnetic", "kind_of_order_is_decided_in_this_method": false}, "notes_on_the_results": {"notes": ["The gradient at Au is less sure than the known error says. Those of linear gold(I) were 11 to 38% too small, and those of square-planar gold(III) up to 1.9 mm/s off, most of all where the measured one is near zero.", "At Ba1, Ba2, Ba3, Ba4 and Zn, a coarser mesh of k-points may change the gradient by up to a quarter, or by 0.04 × 10²¹ V/m² where it is small.", "Where the asymmetry is near 1, Vzz's sign and axis say little.", "The remaining notes are on the crystal's structure and ground state.", "We don't give the energy above the hull, which is in doubt."]}, "run_times": {"this_property": ["r²SCAN single point with electric field gradients (11 atoms, 360 k-points, spin-polarised): 5.7 min on 16 vCPUs (Intel Xeon).", "r²SCAN single point with electric field gradients on a coarser k-mesh as a check (11 atoms, 150 k-points, spin-polarised): 98 s on 16 vCPUs (Intel Xeon).", "Together these used 2.0 vCPU-hours."]}}